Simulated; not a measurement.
{"material": "Hf0.5Zr0.5O2 with Gd on 6.25% of the cation sites and F on 3.12% of the anion sites, stress-free", "series": ["Hf0.5Zr0.5O2 with 2 X on cation sites and 2 F on anion sites, in a cell of 32 formula units, stress-free: the element X changes", "Hf0.5Zr0.5O2 with n Gd on cation sites and n F on anion sites, in a cell of 32 formula units, stress-free: the number n changes", "Fluorite oxides with 2 Gd on cation sites and 2 F on anion sites, in a cell of 32 formula units, stress-free: the host changes"], "method": "Plane-wave PAW DFT in our DFT code, with static nuclei, in a neutral periodic cell of 32 formula units, Hf15Zr15Gd2O62F2. Structures were searched with the learned potential PET-MAD, which also proposed the steps, and relaxed on r²SCAN+rVV10's forces at the k-point (¼, ¼, ¼). Values in r²SCAN, PBEsol and LDA are each relaxed again in that functional, on its own lattice, and HSE06's are single points on the r²SCAN+rVV10 structures. Energies, gaps and charges are taken on four k-points that include Γ, after a search for lower electronic states, which also tries spin in the main method, and in the others if the gap is narrow. A gap is between the last filled and the first empty level there, a defect's included. The smooth cutoff is centred at 570 eV, or 510 eV in HSE06. The cell's edges are free and its angles held, but for the monoclinic phase's own. The polar phase's long axis is a, its polar and spacer layers alternate along b, and its polar axis is c. Space groups are those of the pure oxides. Each phase was tested for a plateau by relaxing its atoms further, towards 0.001 eV/Å, and then its cell if they moved, and any fall of over 0.5 meV per formula unit was kept. The cations are in one fixed quasi-random arrangement. The 4f shell of Gd is held in the core. Coordinations are Hoppe's effective ones, with their weighted bond lengths. PET-MAD tried each compensating vacancy or guest anion on each site in turn, separately in each stress-free phase. The search for the tetragonal phase leans against forms in which Hf and Zr lose their eighth bond, and of two searches for a sevenfold phase, one that keeps it whole is preferred to one that half collapses. Two cells' levels are lined up by the mean electrostatic potential at their O atoms. There is no vibrational, surface or interface energy.", "known_errors": ["The checks against measurements give mean differences, for r²SCAN+rVV10 unless another method is named. Our marks were set beforehand. A value's is in brackets, and changes between compositions or stresses have to be within 50% of their size, with 80% going the right way.", "The polar phase's lattice constants, against measured ones of HfO2 with Ce, Y or Zr and of ZrO2: 0.6% off on 16 values (mark 1%). This met our marks.", "The HSE06 gap, against a film of Hf0.5Zr0.5O2: 6% too high on 1 value (mark 10%). This met our marks.", "The tetragonal phase's energy over the monoclinic's at 0 K, against the heats of that change in hot HfO2 and ZrO2: 28% too high on 2 values (mark 30%); the change is 98% off. This missed our marks.", "Whether the dopants with which one lab found a high remanent polarisation (Y, La, Sr, Ba, Nd, Sm and Er) favour polar over monoclinic HfO2, at 6.25%, more than those with a low one (Al, Ga, In, Mg, Co and Ni): 42 of 42 pairs go the right way. This met our marks. The order within either group wasn't tested.", "Which way HfO2's phases move with more Y, Sr, Ba, Mg or Ce, against experiment: 5 of 6 go the right way. This met our marks. The wrong one is Mg's.", "Other dopants weren't checked, nor the effects of vacancies or strain.", "VASP's r²SCAN+rVV10 differs by 6% on 23 energies (of 36 meV per formula unit on average).", "In undoped crystals, on 33 energies (of 47 meV per formula unit on average), the differences from the RPA are 6% for r²SCAN+rVV10, 33% for r²SCAN, 13% for PBEsol, 35% for LDA and 50% for HSE06.", "A doped cell's stress-free phases are searched twice, the second time harder. So a lower form may remain.", "Another quasi-random arrangement of the dopants changed 84 energies between phases by 24% on average, and 28 meV per formula unit at most."], "doubts": ["Some of these results are doubtful; see the notes after them."], "energy_over_the_polar_phase_meV_per_formula_unit": {"monoclinic (P2₁/c)": {"r²SCAN+rVV10": -28.6, "r²SCAN": -45.7, "PBEsol": -46.8, "LDA": -33.7, "HSE06": -57.1, "methods_agree_on_the_sign": "yes"}, "antipolar orthorhombic (Pbca)": {"r²SCAN+rVV10": -13.9, "r²SCAN": -10.0, "PBEsol": -11.0, "LDA": -13.1, "HSE06": -7.3, "methods_agree_on_the_sign": "yes"}, "tetragonal (P4₂/nmc)": {"r²SCAN+rVV10": 45.1, "r²SCAN": 45.7, "PBEsol": 41.8, "LDA": 30.7, "HSE06": 45.5, "methods_agree_on_the_sign": "yes"}, "non-polar orthorhombic (Pbcn)": {"r²SCAN+rVV10": 94.7, "r²SCAN": 54.8, "PBEsol": 90.4, "HSE06": 29.4, "methods_agree_on_the_sign": "yes among these, but there is no value in LDA"}}, "lowest_of_these": {"r²SCAN+rVV10": "monoclinic", "r²SCAN": "monoclinic", "PBEsol": "monoclinic", "LDA": "monoclinic", "HSE06": "monoclinic"}, "r²SCAN+rVV10_over_the_polar_phase_in_two_other_quasi_random_arrangements_searched_once_meV_per_formula_unit": [{"monoclinic": -33.1, "antipolar": -18.3, "tetragonal": 48.5, "Pbcn": 88.3}, {"monoclinic": -32.8, "antipolar": -14.9, "tetragonal": 41.3}], "changes": {"from": "Hf0.5Zr0.5O2, stress-free", "the monoclinic (P2₁/c) phase's energy over the polar phase's, in meV per formula unit": {"r²SCAN+rVV10": 10.3, "r²SCAN": 10.0, "PBEsol": 9.6, "LDA": 10.5, "HSE06": 8.5, "methods_agree_on_the_sign": "yes"}, "the antipolar orthorhombic (Pbca) phase's energy over the polar phase's, in meV per formula unit": {"r²SCAN+rVV10": 2.9, "r²SCAN": 3.0, "PBEsol": 3.0, "LDA": 2.8, "HSE06": 3.2, "methods_agree_on_the_sign": "yes"}, "the tetragonal (P4₂/nmc) phase's energy over the polar phase's, in meV per formula unit": {"r²SCAN+rVV10": -8.8, "r²SCAN": -10.7, "PBEsol": -8.7, "LDA": -8.5, "HSE06": -8.7, "methods_agree_on_the_sign": "yes"}, "the non-polar orthorhombic (Pbcn) phase's energy over the polar phase's, in meV per formula unit": {"r²SCAN+rVV10": 6.4, "r²SCAN": 8.3, "PBEsol": 4.9, "HSE06": 9.9, "methods_agree_on_the_sign": "yes among these, but there is no value in LDA"}, "the polar phase's gap, in eV": {"r²SCAN+rVV10": -0.01, "r²SCAN": -0.01, "PBEsol": 0.0, "LDA": 0.0, "HSE06": -0.01, "methods_agree_on_the_sign": "too close to tell"}, "the polar phase's last filled and first empty levels, in eV": {"HSE06": [-0.03, -0.04]}}, "phases": {"polar orthorhombic (Pca2₁)": {"search": "PET-MAD relaxed 171 starts, of which 171 kept this phase, and r²SCAN+rVV10 refined 15.", "r²SCAN+rVV10": {"a_b_c_A": [5.274, 5.063, 5.093], "volume_per_cation_site_A3": 34.0, "by_element": {"Gd": {"coordination": 6.9, "bond_A": 2.283, "bader_charge_e": 2.23}, "Hf": {"coordination": 6.8, "bond_A": 2.134, "bader_charge_e": 2.73}, "Zr": {"coordination": 6.7, "bond_A": 2.146, "bader_charge_e": 2.69}, "O": {"coordination": 3.4, "bond_A": 2.143, "bader_charge_e": -1.36}, "F": {"coordination": 3.0, "bond_A": 2.21, "bader_charge_e": -0.82}}, "mean_anion_shifts_from_fluorite_A": {"tetragonal_along_a": 0.355, "polar_along_c": 0.285, "antipolar_along_c": 0.283}, "rms_shift_from_the_pure_phase_A": 0.08}, "r²SCAN": {"a_b_c_A": [5.29, 5.075, 5.109]}, "PBEsol": {"a_b_c_A": [5.265, 5.057, 5.086]}, "LDA": {"a_b_c_A": [5.218, 5.019, 5.044]}, "gap_eV": {"r²SCAN+rVV10": 4.57, "r²SCAN": 4.57, "PBEsol": 4.03, "LDA": 4.05, "HSE06": 5.71}, "lowest_sites_found": [{"what": "F", "bonded_sites": ["Gd", "Hf", "Zr"], "nearest_dopant_A": 2.0}, {"what": "F", "bonded_sites": ["Gd", "Hf", "Zr"], "nearest_dopant_A": 2.0}]}, "monoclinic (P2₁/c)": {"search": "PET-MAD relaxed 171 starts, of which 171 kept this phase, and r²SCAN+rVV10 refined 18.", "r²SCAN+rVV10": {"a_b_c_A": [5.3, 5.144, 5.225], "angles_deg": [90.0, 90.0, 99.1], "volume_per_cation_site_A3": 35.17, "by_element": {"Gd": {"coordination": 6.8, "bond_A": 2.275, "bader_charge_e": 2.21}, "Hf": {"coordination": 6.7, "bond_A": 2.129, "bader_charge_e": 2.72}, "Zr": {"coordination": 6.7, "bond_A": 2.142, "bader_charge_e": 2.69}, "O": {"coordination": 3.4, "bond_A": 2.14, "bader_charge_e": -1.35}, "F": {"coordination": 2.8, "bond_A": 2.213, "bader_charge_e": -0.81}}}, "r²SCAN": {"a_b_c_A": [5.338, 5.169, 5.221], "angles_deg": [90.0, 90.0, 99.3]}, "PBEsol": {"a_b_c_A": [5.308, 5.147, 5.211], "angles_deg": [90.0, 90.0, 99.5]}, "LDA": {"a_b_c_A": [5.252, 5.102, 5.177], "angles_deg": [90.0, 90.0, 99.5]}, "gap_eV": {"r²SCAN+rVV10": 4.37, "r²SCAN": 4.38, "PBEsol": 3.81, "LDA": 3.8, "HSE06": 5.47}, "last_filled_and_first_empty_levels'_shifts_from_the_polar_phase_eV": {"HSE06": [0.0, -0.24]}, "lowest_sites_found": [{"what": "F", "bonded_sites": ["Gd", "Zr", "Zr"], "nearest_dopant_A": 2.1}, {"what": "F", "bonded_sites": ["Gd", "Hf", "Zr"], "nearest_dopant_A": 2.0}]}, "antipolar orthorhombic (Pbca)": {"search": "PET-MAD relaxed 171 starts, of which 171 kept this phase, and r²SCAN+rVV10 refined 18.", "r²SCAN+rVV10": {"a_b_c_A": [5.262, 5.035, 5.096], "volume_per_cation_site_A3": 33.75, "by_element": {"Gd": {"coordination": 7.0, "bond_A": 2.281, "bader_charge_e": 2.22}, "Hf": {"coordination": 6.8, "bond_A": 2.136, "bader_charge_e": 2.73}, "Zr": {"coordination": 6.8, "bond_A": 2.151, "bader_charge_e": 2.69}, "O": {"coordination": 3.4, "bond_A": 2.145, "bader_charge_e": -1.36}, "F": {"coordination": 3.0, "bond_A": 2.215, "bader_charge_e": -0.82}}}, "r²SCAN": {"a_b_c_A": [5.272, 5.05, 5.111]}, "PBEsol": {"a_b_c_A": [5.254, 5.03, 5.089]}, "LDA": {"a_b_c_A": [5.213, 4.99, 5.045]}, "gap_eV": {"r²SCAN+rVV10": 4.52, "r²SCAN": 4.5, "PBEsol": 3.96, "LDA": 3.98, "HSE06": 5.65}, "last_filled_and_first_empty_levels'_shifts_from_the_polar_phase_eV": {"HSE06": [-0.11, -0.16]}, "lowest_sites_found": [{"what": "F", "bonded_sites": ["Gd", "Hf", "Zr"], "nearest_dopant_A": 2.0}, {"what": "F", "bonded_sites": ["Gd", "Hf", "Hf"], "nearest_dopant_A": 2.0}]}, "tetragonal (P4₂/nmc)": {"search": "PET-MAD relaxed 171 starts, of which 169 kept this phase, and r²SCAN+rVV10 refined 18.", "r²SCAN+rVV10": {"a_b_c_A": [5.205, 5.091, 5.102], "volume_per_cation_site_A3": 33.8, "by_element": {"Gd": {"coordination": 7.6, "bond_A": 2.329, "bader_charge_e": 2.23}, "Hf": {"coordination": 6.4, "bond_A": 2.129, "bader_charge_e": 2.73}, "Zr": {"coordination": 6.8, "bond_A": 2.158, "bader_charge_e": 2.7}, "O": {"coordination": 3.3, "bond_A": 2.151, "bader_charge_e": -1.36}, "F": {"coordination": 2.6, "bond_A": 2.192, "bader_charge_e": -0.81}}, "rms_shift_from_the_pure_phase_A": 0.15, "share_of_Hf_and_Zr_with_eight_bonds_of_those_that_vacancies_allow": 0.87}, "r²SCAN": {"a_b_c_A": [5.229, 5.114, 5.122]}, "PBEsol": {"a_b_c_A": [5.19, 5.083, 5.094]}, "LDA": {"a_b_c_A": [5.123, 5.042, 5.055]}, "gap_eV": {"r²SCAN+rVV10": 4.76, "r²SCAN": 4.67, "PBEsol": 4.2, "LDA": 4.17, "HSE06": 5.92}, "last_filled_and_first_empty_levels'_shifts_from_the_polar_phase_eV": {"HSE06": [-0.13, 0.08]}, "lowest_sites_found": [{"what": "F", "bonded_sites": ["Gd", "Hf", "Zr", "Zr"], "nearest_dopant_A": 2.1}, {"what": "F", "bonded_sites": ["Hf", "Hf", "Zr", "Zr"], "nearest_dopant_A": 4.1}]}, "non-polar orthorhombic (Pbcn)": {"search": "PET-MAD relaxed 171 starts, of which 171 kept this phase, and r²SCAN+rVV10 refined 18.", "r²SCAN+rVV10": {"a_b_c_A": [5.666, 5.012, 5.205], "volume_per_cation_site_A3": 36.95, "by_element": {"Gd": {"coordination": 5.9, "bond_A": 2.271, "bader_charge_e": 2.24}, "Hf": {"coordination": 5.8, "bond_A": 2.083, "bader_charge_e": 2.74}, "Zr": {"coordination": 5.7, "bond_A": 2.092, "bader_charge_e": 2.7}, "O": {"coordination": 2.9, "bond_A": 2.09, "bader_charge_e": -1.36}, "F": {"coordination": 2.8, "bond_A": 2.252, "bader_charge_e": -0.82}}}, "r²SCAN": {"a_b_c_A": [5.734, 4.995, 5.239]}, "PBEsol": {"a_b_c_A": [5.689, 4.995, 5.207]}, "gap_eV": {"r²SCAN+rVV10": 5.11, "r²SCAN": 5.08, "PBEsol": 4.55, "HSE06": 6.26}, "last_filled_and_first_empty_levels'_shifts_from_the_polar_phase_eV": {"HSE06": [-0.34, 0.21]}, "lowest_sites_found": [{"what": "F", "bonded_sites": ["Gd", "Zr", "Zr"], "nearest_dopant_A": 2.1}, {"what": "F", "bonded_sites": ["Gd", "Hf", "Zr"], "nearest_dopant_A": 2.1}]}}, "r²SCAN+rVV10_structure_of_the_polar_phase": {"cell_A": [[10.547, 0.0, 0.0], [0.0, 10.125, 0.0], [0.0, 0.0, 10.187]], "fractional_positions": {"Gd": "0.0147 0.0120 0.0059; 0.2349 0.5157 0.2527", "Hf": "0.0160 0.0107 0.4988; 0.9821 0.2417 0.7497; 0.0167 0.5085 0.5006; 0.9835 0.7421 0.2518; 0.2657 0.2420 0.5024; 0.2677 0.7448 0.5019; 0.4924 0.2365 0.2524; 0.4852 0.2407 0.7506; 0.5138 0.5073 0.9992; 0.5147 0.5108 0.4991; 0.4845 0.7438 0.2508; 0.7343 0.0094 0.7492; 0.7647 0.2432 0.0003; 0.7663 0.2423 0.5014; 0.7577 0.7337 0.0018", "Zr": "0.9837 0.2456 0.2526; 0.0131 0.5093 0.9997; 0.9869 0.7342 0.7394; 0.2362 0.0093 0.2541; 0.2330 0.0075 0.7459; 0.2642 0.2347 0.9890; 0.2342 0.5066 0.7507; 0.2661 0.7419 0.9989; 0.5174 0.0070 0.0000; 0.5164 0.0098 0.5006; 0.4848 0.7411 0.7499; 0.7385 0.0093 0.2489; 0.7333 0.5085 0.2522; 0.7324 0.5064 0.7492; 0.7650 0.7438 0.5004", "O": "0.1420 0.1503 0.1293; 0.1167 0.1482 0.3775; 0.1310 0.1452 0.6235; 0.1226 0.1532 0.8683; 0.0580 0.4099 0.1766; 0.1779 0.4081 0.4455; 0.0620 0.4129 0.6859; 0.1865 0.4130 0.9381; 0.1232 0.6591 0.1201; 0.1131 0.6524 0.3815; 0.1346 0.6443 0.6242; 0.1133 0.6422 0.8717; 0.0695 0.9134 0.2034; 0.1875 0.9168 0.4421; 0.0632 0.9098 0.6816; 0.1894 0.9054 0.9223; 0.3888 0.1093 0.1237; 0.3685 0.1127 0.3743; 0.3848 0.1084 0.6238; 0.3686 0.1022 0.8714; 0.4269 0.3480 0.4216; 0.3152 0.3366 0.6838; 0.4325 0.3396 0.9294; 0.3908 0.6124 0.1216; 0.3741 0.6178 0.3824; 0.3830 0.6048 0.6265; 0.3657 0.6050 0.8750; 0.3190 0.8423 0.1799; 0.4324 0.8483 0.4266; 0.3188 0.8399 0.6785; 0.4383 0.8393 0.9296; 0.6348 0.1452 0.1263; 0.6182 0.1467 0.3764; 0.6347 0.1462 0.6266; 0.6152 0.1431 0.8759; 0.5587 0.4094 0.1791; 0.6793 0.4092 0.4312; 0.5634 0.4089 0.6788; 0.6809 0.4097 0.9299; 0.6334 0.6437 0.1264; 0.6162 0.6469 0.3762; 0.6332 0.6432 0.6260; 0.6140 0.6424 0.8772; 0.5713 0.9090 0.1798; 0.6843 0.9115 0.4294; 0.5679 0.9104 0.6796; 0.6913 0.9080 0.9289; 0.8776 0.1182 0.1322; 0.8663 0.1071 0.3791; 0.8835 0.1056 0.6250; 0.8602 0.1118 0.8712; 0.8111 0.3453 0.1783; 0.9284 0.3443 0.4305; 0.8153 0.3400 0.6785; 0.9314 0.3406 0.9284; 0.8795 0.6088 0.1234; 0.8660 0.6082 0.3740; 0.8830 0.6039 0.6222; 0.8622 0.6088 0.8731; 0.8241 0.8469 0.1679; 0.9314 0.8425 0.4323; 0.8173 0.8397 0.6836", "F": "0.3196 0.3304 0.1754; 0.9339 0.8262 0.9263"}}, "notes_on_the_results": {"doubts": ["Of the Hf and Zr that could have eight bonds in the tetragonal cell, fewer keep them in r²SCAN (50%) than in r²SCAN+rVV10 (87%). So that cell has distorted there, and part of the difference between the functionals is one of structure.", "In LDA, the Pbcn phase relaxed to a structure nearer to the tetragonal phase. It ended 0.10 Å rms from the pure tetragonal phase, with 0 atoms over 0.7 Å from its sites, and 6% of the way to the polar phase."]}, "run_times": ["one phase's search with PET-MAD, and its r²SCAN+rVV10 relaxations in our DFT code, 20 runs (96 atoms): 913 to 4,096 s each on 8 vCPUs (AMD EPYC, Intel Xeon).", "tighter r²SCAN+rVV10 relaxations of the phases in our DFT code, 14 runs (96 atoms): 56 to 172 s each on 8 vCPUs (AMD EPYC, Intel Xeon).", "r²SCAN+rVV10 single points in our DFT code, with a search for lower electronic states and Bader charges (96 atoms): 2,193 s on 8 vCPUs (Intel Xeon).", "the phases, bands and saddle relaxed again in r²SCAN, in our DFT code, with steps from PET-MAD (96 atoms): 2,336 s on 8 vCPUs (AMD EPYC).", "tighter r²SCAN relaxations of the phases in our DFT code (96 atoms): 884 s on 8 vCPUs (Intel Xeon).", "r²SCAN single points in our DFT code, with a search for lower electronic states (96 atoms): 996 s on 8 vCPUs (AMD EPYC).", "the phases, bands and saddle relaxed again in PBEsol, in our DFT code, with steps from PET-MAD (96 atoms): 1,673 s on 8 vCPUs (AMD EPYC).", "tighter PBEsol relaxations of the phases in our DFT code (96 atoms): 699 s on 8 vCPUs (Intel Xeon).", "PBEsol single points in our DFT code, with a search for lower electronic states (96 atoms): 2,981 s on 8 vCPUs (Intel Xeon).", "the phases, bands and saddle relaxed again in LDA, in our DFT code, with steps from PET-MAD (96 atoms): 2,009 s on 8 vCPUs (AMD EPYC).", "tighter LDA relaxations of the phases in our DFT code (96 atoms): 177 s on 8 vCPUs (Intel Xeon).", "LDA single points in our DFT code, with a search for lower electronic states (96 atoms): 1,187 s on 8 vCPUs (Intel Xeon).", "HSE06 single points in our DFT code, with a search for lower electronic states (96 atoms): 2,489 s on 16 vCPUs (AMD EPYC).", "r²SCAN+rVV10 single points in our DFT code, with a search for lower electronic states, 2 runs (96 atoms): 202 to 345 s each on 8 vCPUs (AMD EPYC, Intel Xeon)."]}